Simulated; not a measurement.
{"formula": "ZrSnSi2O7", "space_group": "C2", "property": "electric field gradients and quadrupole couplings", "method": {"name": "r²SCAN", "program": "dft", "known_error": "In our tests on 74 crystals, 83 quadrupole couplings of various elements lay typically 10% from the measured ones, and within 25% four times in five, though small ones can be far off."}, "notes": ["The gradients are for atoms at rest. Vzz is the tensor's principal value of largest size. A coupling is the size of eQVzz/h, for the isotope's tabulated quadrupole moment Q (Stone, IAEA, INDC(NDS)-0833, 2021). A site's number counts its element's sites in the structure's order.", "Spin–orbit coupling is left out, which can move the gradients at and beside Sn. In our tests it moved some heavy elements' by next to nothing, and Bi's in Bi₂Se₃ by over half.", "The remaining notes are on the crystal's structure and ground state.", "The gap in r²SCAN is typically 20 to 30% too narrow, by our tests."], "caution": "Some of these results are doubtful; see the notes after them.", "values": {"sites": {"Zr": {"Vzz_1e21_V_per_m2": -7.91, "asymmetry": 0.48, "isotope": "91Zr", "quadrupole_coupling_size_MHz": 33.7, "highest_NQR_line_MHz": 9.71}, "Sn": {"Vzz_1e21_V_per_m2": 14.8, "asymmetry": 0.62}, "Si": {"Vzz_1e21_V_per_m2": 1.72, "asymmetry": 0.49}, "O1": {"Vzz_1e21_V_per_m2": 8.89, "asymmetry": 0.23, "Vzz_axis": "at 16° to its shortest bond (to Si)", "isotope": "17O", "quadrupole_coupling_size_MHz": 5.51, "highest_NQR_line_MHz": 1.63}, "O2": {"Vzz_1e21_V_per_m2": -6.32, "asymmetry": 0.96, "Vzz_axis": "at 88° to its shortest bond (to Si)", "isotope": "17O", "quadrupole_coupling_size_MHz": 3.91, "highest_NQR_line_MHz": 1.04}, "O3": {"Vzz_1e21_V_per_m2": 5.19, "asymmetry": 0.59, "Vzz_axis": "towards a neighbouring Si", "isotope": "17O", "quadrupole_coupling_size_MHz": 3.21, "highest_NQR_line_MHz": 0.909}, "O4": {"Vzz_1e21_V_per_m2": 5.21, "asymmetry": 0.31, "Vzz_axis": "towards a neighbouring Si", "isotope": "17O", "quadrupole_coupling_size_MHz": 3.23, "highest_NQR_line_MHz": 0.951}}}, "structure": {"cell": {"a": 7.02, "b": 8.729, "c": 4.664, "beta": 100.35}, "sites": [["Zr", "2a", 0, 0, 0], ["Sn", "2a", 0, 0.3923, 0], ["Si", "4c", 0.2116, 0.6828, 0.4285], ["O", "2b", 0, 0.6304, 0.5], ["O", "4c", 0.1375, 0.1949, 0.2633], ["O", "4c", 0.1836, 0.8407, 0.2375], ["O", "4c", 0.2082, 0.0462, 0.7556]], "relaxed_in": "r²SCAN", "starting_structure": "a calculated one from the Open Quantum Materials Database"}, "ground_state": {"method": "r²SCAN", "program": "dft", "energy_above_hull_meV_per_atom": 100, "magnetic_order": "none"}, "notes_on_the_results": {"notes": ["By Löwdin's projections, O1's p orbital along the axis of Vzz holds 1.59 electrons, and the two across it 1.81 each on average; O2's p orbital along the axis of Vzz holds 1.82 electrons, and the two across it 1.66 each on average; O4's p orbital along the axis of Vzz holds 1.62 electrons, and the two across it 1.74 each on average. These counts move charge from anions to cations, so they compare only between sites with like neighbours, and to about 0.03 electron. In our tests such counts followed large changes of a gradient, but not always those of about 10%.", "Where the asymmetry is near 1, Vzz's sign and axis say little."]}, "run_times": {"this_property": ["r²SCAN single point with electric field gradients (11 atoms, 288 k-points): 21 s on 4 vCPUs (AMD EPYC).", "r²SCAN single point (11 atoms, 288 k-points): 24 s on 4 vCPUs (AMD EPYC).", "Together these used 3.0 vCPU-minutes."]}}